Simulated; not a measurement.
{"series": "The Σ43 (761)[-111] symmetric tilt boundary in bcc crystals", "what_changes": "the crystal", "about": "These values are gathered from the members' own records, and the series may have further members that aren't given here. A pair of members is compared in the methods that have both. The methods disagree on it if two put it in opposite orders, each by more than any stated margin, and it's otherwise too close to tell if one is within that margin. Signs are counted likewise. A percentage is null where the mean size is within the margin. Agreement between methods doesn't show that they're right.", "quantities": [{"quantity": "the boundary's energy, in J/m²", "methods_and_checks": ["DFT at 0 K in the DFT code, on the lowest form that a search with potentials found, but for any that was set aside. r²SCAN relaxed it, and PBEsol and RPBE are single points, scaled to their own bulk volumes. The parted faces keep the boundary's repeat, with no larger reconstruction, and may keep part of the boundary. This sort missed its lab check, of clean boundaries in metals. The median of three of our higher-energy boundaries stood for a polycrystal. The energies were measured hot, and ours are at 0 K. Works of separation are unchecked."], "members": [{"member": "Mo", "r²SCAN": 1.662, "PBEsol": 1.636, "RPBE": 1.5}, {"member": "Nb", "r²SCAN": 0.729, "PBEsol": 0.808, "RPBE": 0.722}, {"member": "Ta", "note": "The grains are distorted even in their middles (an atom's neighbours lie up to 0.15 Å from their places), so the two boundaries interact. ", "r²SCAN": 0.991, "PBEsol": 1.019, "RPBE": 0.935}, {"member": "W", "r²SCAN": 2.185, "PBEsol": 2.113, "RPBE": 1.964}], "agreement": {"margin": 0.02, "all methods": {"on_each_member's_sign": {"agree": 4, "disagree": 0}, "on_each_pair's_order": {"agree": 6, "disagree": 0}}, "PBEsol against r²SCAN": {"on_each_member's_sign": {"agree": 4, "disagree": 0}, "on_each_pair's_order": {"agree": 6, "disagree": 0}, "mean_difference": 0.00225, "mean_absolute_difference_as_percent_of_the_mean_size": 3.7, "mean_absolute_difference_in_changes_between_members_as_percent_of_their_mean_size": 10.1}, "RPBE against r²SCAN": {"on_each_member's_sign": {"agree": 4, "disagree": 0}, "on_each_pair's_order": {"agree": 6, "disagree": 0}, "mean_difference": -0.111, "mean_absolute_difference_as_percent_of_the_mean_size": 8.0, "mean_absolute_difference_in_changes_between_members_as_percent_of_their_mean_size": 14.8}}}, {"quantity": "the work of separation, in J/m²", "methods_and_checks": ["DFT at 0 K in the DFT code, on the lowest form that a search with potentials found, but for any that was set aside. r²SCAN relaxed it, and PBEsol and RPBE are single points, scaled to their own bulk volumes. The parted faces keep the boundary's repeat, with no larger reconstruction, and may keep part of the boundary. This sort missed its lab check, of clean boundaries in metals. The median of three of our higher-energy boundaries stood for a polycrystal. The energies were measured hot, and ours are at 0 K. Works of separation are unchecked."], "members": [{"member": "Mo", "r²SCAN": 4.66, "PBEsol": 4.9, "RPBE": 4.01}, {"member": "Nb", "r²SCAN": 3.92, "PBEsol": 4.07, "RPBE": 3.36}, {"member": "Ta", "note": "The grains are distorted even in their middles (an atom's neighbours lie up to 0.15 Å from their places), so the two boundaries interact. ", "r²SCAN": 4.45, "PBEsol": 4.5, "RPBE": 3.81}, {"member": "W", "r²SCAN": 5.21, "PBEsol": 5.37, "RPBE": 4.51}], "agreement": {"margin": 0.04, "all methods": {"on_each_member's_sign": {"agree": 4, "disagree": 0}, "on_each_pair's_order": {"agree": 6, "disagree": 0}}, "PBEsol against r²SCAN": {"on_each_member's_sign": {"agree": 4, "disagree": 0}, "on_each_pair's_order": {"agree": 6, "disagree": 0}, "mean_difference": 0.15, "mean_absolute_difference_as_percent_of_the_mean_size": 3.3, "mean_absolute_difference_in_changes_between_members_as_percent_of_their_mean_size": 14.2}, "RPBE against r²SCAN": {"on_each_member's_sign": {"agree": 4, "disagree": 0}, "on_each_pair's_order": {"agree": 6, "disagree": 0}, "mean_difference": -0.638, "mean_absolute_difference_as_percent_of_the_mean_size": 14.0, "mean_absolute_difference_in_changes_between_members_as_percent_of_their_mean_size": 10.5}}}, {"quantity": "the excess volume, in Å³/Å²", "methods_and_checks": ["DFT at 0 K in the DFT code, on the lowest form that a search with potentials found, but for any that was set aside. r²SCAN relaxed it, and PBEsol and RPBE are single points, scaled to their own bulk volumes. The parted faces keep the boundary's repeat, with no larger reconstruction, and may keep part of the boundary. This sort missed its lab check, of clean boundaries in metals. The median of three of our higher-energy boundaries stood for a polycrystal. The energies were measured hot, and ours are at 0 K. Works of separation are unchecked."], "members": [{"member": "Mo", "r²SCAN": 0.15}, {"member": "Nb", "r²SCAN": 0.07}, {"member": "Ta", "note": "The grains are distorted even in their middles (an atom's neighbours lie up to 0.15 Å from their places), so the two boundaries interact. ", "r²SCAN": 0.06}, {"member": "W", "r²SCAN": 0.18}]}]}